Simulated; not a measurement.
{"formula": "C14H13NO7", "space_group": "P2_1", "property": "electric field gradients and quadrupole couplings", "method": {"name": "r²SCAN+rVV10", "program": "dft", "known_error": "In our tests on 74 crystals, 83 quadrupole couplings of various elements lay typically 10% from the measured ones, and within 25% four times in five, though small ones can be far off."}, "notes": ["The gradients are for atoms at rest. Vzz is the tensor's principal value of largest size. A coupling is the size of eQVzz/h, for the isotope's tabulated quadrupole moment Q (Stone, IAEA, INDC(NDS)-0833, 2021). A site's number counts its element's sites in the structure's order.", "Our tests had no ²H, and no ¹⁴N in a molecule. Where water or a CH₃, NH₃ or NH₄ group turns, a measured coupling is an average, and can be far smaller.", "The remaining notes are on the crystal's structure and ground state.", "In a crystal of molecules, the gap in r²SCAN+rVV10 was typically 35 to 45% narrower than by G₀W₀ in our tests."], "caution": "Some of these results are doubtful; see the notes after them.", "structure": {"cell": {"a": 9.062, "b": 6.905, "c": 10.658, "beta": 101.83}, "sites": [["C", "2a", -0.0098, 0, 0.0795], ["C", "2a", 0.1151, 0.2798, 0.5867], ["C", "2a", 0.1325, 0.008, 0.7236], ["C", "2a", 0.1833, 0.7402, 0.8882], ["C", "2a", 0.2444, 0.8537, 0.7878], ["C", "2a", 0.265, 0.0324, 0.3485], ["C", "2a", 0.2997, 0.1916, 0.2816], ["C", "2a", 0.36, 0.8729, 0.3604], ["C", "2a", 0.3974, 0.1223, 0.9118], ["C", "2a", 0.3964, 0.9401, 0.8422], ["C", "2a", 0.4319, 0.1951, 0.2317], ["C", "2a", 0.4675, 0.3715, 0.1703], ["C", "2a", 0.4861, 0.8664, 0.3057], ["C", "2a", 0.4781, 0.5279, 0.7585], ["H", "2a", 0.0155, 0.226, 0.5211], ["H", "2a", 0.0717, 0.0866, 0.0418], ["H", "2a", 0.0459, 0.8808, 0.1368], ["H", "2a", 0.0973, 0.4466, 0.9981], ["H", "2a", 0.0813, 0.3753, 0.6574], ["H", "2a", 0.1657, 0.0296, 0.3899], ["H", "2a", 0.1902, 0.3554, 0.5357], ["H", "2a", 0.2254, 0.3162, 0.2695], ["H", "2a", 0.2532, 0.7549, 0.7095], ["H", "2a", 0.3711, 0.4633, 0.1316], ["H", "2a", 0.3813, 0.5206, 0.8033], ["H", "2a", 0.4439, 0.2383, 0.683], ["H", "2a", 0.5106, 0.1816, 0.952], ["O", "2a", 0.0013, 0.0202, 0.7297], ["O", "2a", 0.0767, 0.6168, 0.8337], ["O", "2a", 0.2016, 0.1206, 0.6513], ["O", "2a", 0.2301, 0.7558, 1.0025], ["O", "2a", 0.2372, 0.7265, 0.5038], ["O", "2a", 0.2833, 0.2074, 0.9246], ["O", "2a", 0.397, 0.5552, 0.4256], ["N", "2a", 0.3292, 0.7066, 0.4346]], "relaxed_in": "r²SCAN+rVV10", "starting_structure": "a measured one from the Crystallography Open Database"}, "values": {"sites": {"C1": {"Vzz_1e21_V_per_m2": 5.4, "asymmetry": 0.04}, "C2": {"Vzz_1e21_V_per_m2": 5.12, "asymmetry": 0.09}, "C3": {"Vzz_1e21_V_per_m2": 3.23, "asymmetry": 0.95}, "C4": {"Vzz_1e21_V_per_m2": 3.27, "asymmetry": 0.93}, "C5": {"Vzz_1e21_V_per_m2": -1.15, "asymmetry": 0.28}, "C6": {"Vzz_1e21_V_per_m2": 3.18, "asymmetry": 0.24}, "C7": {"Vzz_1e21_V_per_m2": 3.28, "asymmetry": 0.15}, "C8": {"Vzz_1e21_V_per_m2": -3.16, "asymmetry": 0.59}, "C9": {"Vzz_1e21_V_per_m2": 5.07, "asymmetry": 0.2}, "C10": {"Vzz_1e21_V_per_m2": 2.05, "asymmetry": 0.86}, "C11": {"Vzz_1e21_V_per_m2": 2.98, "asymmetry": 0.26}, "C12": {"Vzz_1e21_V_per_m2": 4.08, "asymmetry": 0.24}, "C13": {"Vzz_1e21_V_per_m2": 3.4, "asymmetry": 0.26}, "C14": {"Vzz_1e21_V_per_m2": 2.84, "asymmetry": 0.12}, "H1": {"Vzz_1e21_V_per_m2": 2.74, "asymmetry": 0.1, "isotope": "2H", "quadrupole_coupling_size_MHz": 0.19, "highest_NQR_line_MHz": 0.147}, "H2": {"Vzz_1e21_V_per_m2": 2.71, "asymmetry": 0.1, "isotope": "2H", "quadrupole_coupling_size_MHz": 0.187, "highest_NQR_line_MHz": 0.145}, "H3": {"Vzz_1e21_V_per_m2": 2.78, "asymmetry": 0.09, "isotope": "2H", "quadrupole_coupling_size_MHz": 0.192, "highest_NQR_line_MHz": 0.149}, "H4": {"Vzz_1e21_V_per_m2": 2.78, "asymmetry": 0.11, "isotope": "2H", "quadrupole_coupling_size_MHz": 0.192, "highest_NQR_line_MHz": 0.149}, "H5": {"Vzz_1e21_V_per_m2": 2.71, "asymmetry": 0.1, "isotope": "2H", "quadrupole_coupling_size_MHz": 0.187, "highest_NQR_line_MHz": 0.145}, "H6": {"Vzz_1e21_V_per_m2": 2.92, "asymmetry": 0.04, "isotope": "2H", "quadrupole_coupling_size_MHz": 0.202, "highest_NQR_line_MHz": 0.154}, "H7": {"Vzz_1e21_V_per_m2": 2.72, "asymmetry": 0.09, "isotope": "2H", "quadrupole_coupling_size_MHz": 0.188, "highest_NQR_line_MHz": 0.145}, "H8": {"Vzz_1e21_V_per_m2": 2.76, "asymmetry": 0.07, "isotope": "2H", "quadrupole_coupling_size_MHz": 0.191, "highest_NQR_line_MHz": 0.146}, "H9": {"Vzz_1e21_V_per_m2": 2.58, "asymmetry": 0.01, "isotope": "2H", "quadrupole_coupling_size_MHz": 0.178, "highest_NQR_line_MHz": 0.134}, "H10": {"Vzz_1e21_V_per_m2": 2.69, "asymmetry": 0.08, "isotope": "2H", "quadrupole_coupling_size_MHz": 0.186, "highest_NQR_line_MHz": 0.144}, "H11": {"Vzz_1e21_V_per_m2": 2.88, "asymmetry": 0.07, "isotope": "2H", "quadrupole_coupling_size_MHz": 0.199, "highest_NQR_line_MHz": 0.152}, "H12": {"Vzz_1e21_V_per_m2": 2.8, "asymmetry": 0.04, "isotope": "2H", "quadrupole_coupling_size_MHz": 0.193, "highest_NQR_line_MHz": 0.147}, "H13": {"Vzz_1e21_V_per_m2": 2.38, "asymmetry": 0.04, "isotope": "2H", "quadrupole_coupling_size_MHz": 0.165, "highest_NQR_line_MHz": 0.125}, "O1": {"Vzz_1e21_V_per_m2": -14.5, "asymmetry": 0.0, "isotope": "17O", "quadrupole_coupling_size_MHz": 8.96, "highest_NQR_line_MHz": 2.69}, "O2": {"Vzz_1e21_V_per_m2": 15.1, "asymmetry": 0.34, "isotope": "17O", "quadrupole_coupling_size_MHz": 9.34, "highest_NQR_line_MHz": 2.74}, "O3": {"Vzz_1e21_V_per_m2": 15.9, "asymmetry": 0.42, "isotope": "17O", "quadrupole_coupling_size_MHz": 9.83, "highest_NQR_line_MHz": 2.85}, "O4": {"Vzz_1e21_V_per_m2": -15.1, "asymmetry": 0.07, "isotope": "17O", "quadrupole_coupling_size_MHz": 9.35, "highest_NQR_line_MHz": 2.8}, "O5": {"Vzz_1e21_V_per_m2": -22.0, "asymmetry": 0.7, "isotope": "17O", "quadrupole_coupling_size_MHz": 13.6, "highest_NQR_line_MHz": 3.78}, "O6": {"Vzz_1e21_V_per_m2": -17.2, "asymmetry": 0.33, "isotope": "17O", "quadrupole_coupling_size_MHz": 10.7, "highest_NQR_line_MHz": 3.13}, "O7": {"Vzz_1e21_V_per_m2": -22.2, "asymmetry": 0.65, "isotope": "17O", "quadrupole_coupling_size_MHz": 13.8, "highest_NQR_line_MHz": 3.86}, "N": {"Vzz_1e21_V_per_m2": -2.48, "asymmetry": 0.14, "Vzz_axis": "at 61° to its shortest bond (to O)", "isotope": "14N", "quadrupole_coupling_size_MHz": 1.23, "highest_NQR_line_MHz": 0.964}}}, "ground_state": {"method": "r²SCAN+rVV10", "program": "dft", "energy_above_hull_meV_per_atom": 348, "magnetic_order": "none"}, "notes_on_the_results": {"notes": ["Among the atoms of N, Vzz lies along 2 different directions.", "By Löwdin's projections, N's p orbital along the axis of Vzz holds 1.13 electrons, and the two across it 1.06 each on average. These counts move charge from anions to cations, so they compare only between sites with like neighbours, and to about 0.03 electron. In our tests an imbalance of under 0.2 electron followed the gradient poorly.", "Where the asymmetry is near 1, Vzz's sign and axis say little.", "The remaining notes are on the crystal's structure and ground state.", "Its volume ends 8% smaller and its cell's c ends 8% shorter than in the measured structure from which it began. The calculation leaves out thermal and zero-point expansion."]}, "run_times": {"this_property": ["r²SCAN+rVV10 single point with electric field gradients (70 atoms, 60 k-points): 77 s on 16 vCPUs (Intel Xeon).", "r²SCAN+rVV10 single point (70 atoms, 60 k-points): 32 s on 16 vCPUs (AMD EPYC).", "Together these used 29 vCPU-minutes."]}}